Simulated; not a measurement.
{"what": "The least recoil energy that knocks HfBr off a surface, as in sputtering and in the ion step of plasma atomic layer etching", "surface": "hydroxylated monoclinic HfO₂(001), with 7.6 bridging OH per nm², then modified (OH replaced by Br: 6 in the cell, or 5.7 per nm²)", "kick": "It's given to the group HfBr, led by its Hf, with ligands that it shared with its neighbours, along the outward normal. All its atoms get the same velocity, whereas a real collision usually hits one. Of a recoil of the Hf alone, only 69% would be the motion of the group as a whole, so its threshold could be quite different.", "series": "Other records change the material, its ending, the modifier, its coverage, the kicked atoms or the angle.", "method": "Born–Oppenheimer molecular dynamics in plane-wave PAW DFT, with r²SCAN in VASP, a cutoff of 400 eV and no dipole correction. It has Γ alone, Gaussian smearing of 0.08 eV, whose free energy it follows, and the PAW files Br, H, Hf_pv and O.", "search": "The kicked atoms are given one common velocity, and the rest start still, at 0 K. Velocity Verlet moves them on VASP's forces, with no thermostat and a time step that keeps each move under about 0.1 Å. As bonds stretch, the electrons are solved again from spin-polarised starts, and a lower state is taken. A trial near the threshold then goes back to about where that state became the lower. The energy that it still gains is added to the outward motion of the kicked atoms and their ligands. A trial ends once the leading atom has turned back, or has come clear, with whatever it carries, by 2.5 Å more than the covalent radii's sum and at least 4 Å, or by 0.8 Å less once it's over the whole slab and pulled by under 0.2 eV/Å. One that does neither in 1.6 ps or 700 steps, or that nears the slab's next image, counts as not leaving. One that is clear counts as leaving if it has energy to spare. That is its kinetic energy along the normal, less the binding that remains and the numerical drift of the total energy, of which a hot molecule, or one with atoms that weren't kicked, is charged only its rise's share. The binding comes from the slab and the fragment calculated apart, each neutral and as it stands. Kicks are tried until one that takes it off and one that doesn't lie within 6%. That assumes that a stronger kick never does less, which can fail where the atom runs into others or can take them with it. Where that seemed likely, a weaker kick was tried too.", "limits": "This is one site and one direction, and counts only the first flight. What leaves is taken to be neutral, and the electrons stay in their lowest state that was found. Their total spin is free to change, which a real flight may be too quick for, and would then cost more. There are no vibrations, which would spread the threshold, and no spin–orbit coupling, which would lower it for a heavy open-shell atom. It isn't the ion energy at which sputtering begins, since an ion passes on only part of its energy, and that has to be turned outwards.", "check_against_measurements": "Three thresholds in r²SCAN were checked against electron-beam damage. A threshold's largest part is the energy to free an atom, which was checked by 24 elements' cohesive energies, without zero-point or spin–orbit terms. In r²SCAN those are a mean of 0.36 eV (6%) off, and the differences between elements 0.51 eV (25%), of which 94% have the right sign. The three thresholds meet the marks that were set beforehand, and those differences miss theirs, of 20%. Neither check has a surface of this sort, so it's unchecked.", "slab": "Hf₃₂Br₆H₁₀O₆₆, over 106 Å². The slab was cut from the bulk crystal, with 4 trilayers, of which the lowest is held. Water was split on it, at places that were sought with the learned potential PET-MAD and ranked in r²SCAN+rVV10. Its back has the same ending, which is held too. The modified layer is the lowest, in r²SCAN+rVV10 in our DFT code, of those that learned potentials proposed after 9,667 trial structures. A plasma leaves a layer that is less ordered, and often thicker. Its lattice is r²SCAN+rVV10's, from our DFT code. Its free atoms were relaxed in r²SCAN in VASP, to a largest force of 0.02 eV/Å.", "threshold_in_r²SCAN": {"eV": 15.6, "between_eV": [15.36, 15.82], "found": "as the middle of those two kicks, to within 1.5%", "the_Hf_leaves_just_above_it_as": "HfBr₂O"}, "the_kicked_atoms": {"about": "In r²SCAN, before the kick. Bonds are judged by distance, up to 1.25 times the covalent radii's sum, but none is counted between a compound's cations, and only one for an H on a non-metal. Bader's charges scatter by about 0.1 e between like atoms.", "kicked_mass_Da": 258.4, "depth_of_the_Hf_under_the_highest_atom_Å": 2.67, "bonds_to_the_rest_Å": {"Hf–O": [1.91, 2.01, 2.04, 2.28], "Hf–Br": [2.85], "Br–Hf": [2.96]}, "bonds_within_the_group_Å": {"Hf–Br": [2.61]}, "in_the_way": "Going straight, a kicked Hf would pass 2.33 Å from Br 113. They're 2.85 Å apart at rest, and their covalent radii sum to 2.95. That atom is carried off too.", "Bader_charges_e": {"the_kicked_Hf": 2.49, "the_whole_group": 1.88, "mean_of_the_atoms_that_hold_it": {"Br": -0.64, "Hf": 2.61, "O": -1.3}}, "the_slab's_gap_on_these_k_points_eV": 3.41}, "frozen_removal_energy": {"about": "The energy to take the kicked atoms far away with every atom frozen, theirs and the slab's, as single points on the r²SCAN structure. The slab and the free atoms are each neutral, and each the lowest that a few starting spins led to. The other methods start from r²SCAN's electronic states, and only rVV10 has long-range dispersion. Nothing relaxes, so it's more than a desorption energy.", "eV": {"r²SCAN": 18.73, "r²SCAN+rVV10": 19.26, "PBEsol": 18.66, "RPBE": 16.21, "HSE06": 18.77}, "the_methods": "agree that it costs energy", "spread_eV": 3.05, "spread_%_of_r²SCAN's": 16.3, "moments_in_r²SCAN_μB": {"free HfBr": 1, "the slab that is left": 3.0}}, "trials_in_r²SCAN": [{"kick_eV": 15.36, "outcome": "the Hf turned back", "after_fs": 388, "steps_calculated": 259, "highest_rise_of_the_group's_centre_Å": 3.69, "drift_of_the_total_energy_%_of_the_kick": 4.2}, {"kick_eV": 15.82, "outcome": "HfBr₂O leaves", "after_fs": 537, "steps_calculated": 358, "highest_rise_of_the_group's_centre_Å": 6.23, "binding_that_remains_eV": 0.05, "spare_eV": 0.74, "drift_of_the_total_energy_%_of_the_kick": 6.9}, {"kick_eV": 16.35, "outcome": "HfBr₂O leaves", "after_fs": 406, "steps_calculated": 271, "highest_rise_of_the_group's_centre_Å": 6.19, "binding_that_remains_eV": 0.1, "spare_eV": 1.48, "drift_of_the_total_energy_%_of_the_kick": 4.5}, {"kick_eV": 17.4, "outcome": "HfBr₂O leaves", "after_fs": 394, "steps_calculated": 263, "highest_rise_of_the_group's_centre_Å": 6.97, "kinetic_energy_along_the_normal_eV": 2.81, "binding_that_remains_eV": 0.07, "spare_eV": 2.52, "drift_of_the_total_energy_%_of_the_kick": 4.3}, {"kick_eV": 26.53, "outcome": "HfBr₂O leaves, and is so stretched that it may come apart", "after_fs": 255, "steps_calculated": 170, "highest_rise_of_the_group's_centre_Å": 8.02, "kinetic_energy_along_the_normal_eV": 10.15, "binding_that_remains_eV": 0.12, "spare_eV": 9.78, "gained_by_changes_of_spin_state_eV": 0.01, "drift_of_the_total_energy_%_of_the_kick": 1.8}], "the_slowest_flight_that_left": {"about": "In r²SCAN, after the kick of 15.82 eV. The rise, the kinetic energy and the pull are along the normal, for the centre of mass of the kicked atoms with any ligands that hung on them, less any that have broken away. Their moment is that within the PAW spheres, which hold only part of it.", "columns": ["fs", "rise_Å", "kinetic_energy_eV", "the_cell's_potential_energy_eV", "pull_back_eV_per_Å", "moment_μB"], "rows": [[16.3, 0.55, 13.89, 1.7, 5.75, 0.0], [31.3, 1.0, 11.06, 3.69, 6.2, 0.0], [50.8, 1.52, 8.15, 5.51, 4.99, 0.0], [71.8, 2.0, 5.96, 7.43, 4.19, 0.0], [98.8, 2.52, 4.12, 9.5, 2.91, 0.0], [128.8, 3.0, 2.83, 10.75, 2.51, 0.0], [167.8, 3.51, 1.88, 10.42, 1.21, 0.0], [214.3, 4.01, 1.27, 10.02, 1.43, 0.0], [274.3, 4.51, 0.76, 9.96, -1.13, 0.0], [332.8, 5.01, 0.84, 10.01, 2.38, 0.0], [424.3, 5.51, 0.64, 9.75, -3.04, 0.0], [487.3, 6.01, 0.56, 10.62, 2.42, 0.0]], "hardest_pull_eV_per_Å": 6.34, "at_a_rise_of_Å": 0.83, "as_HfBr₂O_comes_clear": {"angle_from_the_normal_deg": 18, "kinetic_energy_of_its_sideways_motion_eV": 0.11, "kinetic_energy_of_its_rotation_and_vibration_eV": 2.41, "kinetic_energy_of_the_slab_eV": 3.29, "largest_move_of_an_atom_of_the_slab_Å": 2.11}}, "tests_of_the_method": {"The frozen removal energy in r²SCAN on a shifted 2×2 mesh": {"eV": 18.81, "difference_eV": 0.08, "difference_%": 0.4}}, "structure": {"about": "In Å, with atoms counted from 0.", "cell": [[10.179, 0.0, 0.0], [0.0, 10.368, 0.0], [0.0, 0.0, 26.4]], "symbols": ["H", "H", "H", "H", "O", "O", "O", "O", "H", "H", "H", "H", "O", "O", "O", "O", "O", "O", "O", "O", "Hf", "Hf", "Hf", "Hf", "Hf", "Hf", "Hf", "Hf", "O", "O", "O", "O", "O", "O", "O", "O", "O", "O", "O", "O", "Hf", "Hf", "Hf", "Hf", "O", "O", "O", "O", "O", "O", "O", "O", "Hf", "Hf", "Hf", "Hf", "O", "O", "O", "O", "O", "O", "O", "O", "Hf", "Hf", "Hf", "Hf", "O", "O", "O", "H", "Br", "Br", "Br", "O", "O", "O", "O", "Hf", "Hf", "Hf", "Hf", "O", "O", "O", "O", "O", "O", "O", "O", "Hf", "Hf", "Hf", "Hf", "O", "O", "O", "O", "O", "O", "O", "O", "Hf", "Hf", "Hf", "Hf", "O", "O", "O", "H", "Br", "Br", "Br"], "positions": [[8.379, 7.145, 2.0], [3.289, 7.146, 2.0], [3.292, 1.962, 2.0], [8.381, 1.962, 2.001], [8.919, 6.507, 2.472], [3.829, 6.508, 2.472], [8.92, 1.324, 2.473], [3.831, 1.323, 2.473], [0.564, 5.377, 2.64], [0.565, 0.193, 2.641], [5.654, 0.192, 2.641], [5.653, 5.374, 2.643], [9.429, 9.07, 2.774], [4.34, 9.07, 2.774], [9.429, 3.885, 2.775], [4.339, 3.886, 2.775], [1.187, 5.975, 3.099], [6.277, 0.791, 3.099], [1.188, 0.791, 3.1], [6.276, 5.973, 3.1], [2.993, 4.966, 3.691], [8.083, 4.966, 3.691], [2.994, 10.15, 3.691], [8.083, 10.15, 3.691], [10.158, 7.59, 3.924], [5.069, 7.59, 3.924], [10.158, 2.406, 3.924], [5.069, 2.406, 3.925], [1.733, 8.621, 4.218], [6.823, 8.621, 4.218], [6.823, 3.437, 4.218], [1.733, 3.438, 4.218], [3.592, 6.409, 5.028], [8.681, 6.409, 5.028], [3.591, 1.225, 5.029], [8.681, 1.225, 5.029], [4.031, 9.072, 5.31], [9.125, 3.886, 5.307], [0.8, 6.862, 5.841], [5.892, 1.669, 5.845], [7.547, 7.965, 6.186], [7.544, 2.787, 6.19], [4.722, 5.392, 6.635], [4.71, 0.212, 6.643], [6.444, 4.329, 6.872], [1.33, 9.485, 6.9], [8.236, 6.52, 7.584], [8.218, 1.34, 7.611], [3.62, 9.033, 7.885], [8.718, 3.85, 7.877], [0.358, 6.032, 8.52], [5.436, 0.846, 8.512], [2.056, 10.125, 8.822], [2.097, 4.987, 8.807], [9.365, 7.545, 9.219], [9.335, 2.356, 9.218], [0.954, 8.571, 9.477], [6.026, 3.399, 9.384], [2.749, 6.447, 10.159], [2.737, 1.2, 10.232], [8.327, 9.081, 10.503], [8.306, 3.934, 10.514], [10.107, 6.933, 11.15], [10.146, 1.679, 11.074], [6.728, 7.976, 11.429], [6.653, 2.838, 11.271], [9.101, 0.112, 11.773], [4.023, 5.398, 11.878], [0.597, 9.576, 11.948], [5.638, 4.281, 11.962], [2.287, 6.393, 12.616], [2.132, 6.339, 13.573], [4.509, 5.574, 14.446], [8.145, -1.268, 13.773], [8.02, 2.164, 13.425], [-1.059, 9.073, 5.31], [4.036, 3.886, 5.307], [-4.289, 6.86, 5.839], [0.802, 1.671, 5.848], [2.458, 7.965, 6.186], [2.455, 2.787, 6.19], [-0.367, 5.392, 6.635], [-0.379, 0.211, 6.643], [1.356, 4.331, 6.87], [-3.762, 9.482, 6.902], [3.146, 6.52, 7.585], [3.128, 1.34, 7.612], [-1.47, 9.032, 7.884], [3.63, 3.849, 7.876], [-4.728, 6.037, 8.517], [0.343, 0.841, 8.516], [-3.034, 10.125, 8.821], [-2.993, 4.988, 8.807], [4.275, 7.544, 9.22], [4.245, 2.355, 9.218], [-4.141, 8.578, 9.485], [0.94, 3.393, 9.377], [-2.339, 6.448, 10.157], [-2.353, 1.2, 10.231], [3.241, 9.08, 10.506], [3.219, 3.934, 10.51], [5.021, 6.924, 11.147], [5.064, 1.667, 11.07], [1.639, 7.978, 11.426], [1.565, 2.838, 11.268], [4.012, 0.11, 11.778], [-1.065, 5.4, 11.876], [-4.499, 9.563, 11.972], [0.558, 4.293, 11.946], [-2.808, 6.384, 12.612], [-2.982, 6.316, 13.565], [-0.591, 5.551, 14.443], [3.029, -1.252, 13.779], [2.944, 2.184, 13.422]], "held_atoms": [0, 1, 2, 3, 4, 5, 6, 7, 8, 9, 10, 11, 12, 13, 14, 15, 16, 17, 18, 19, 20, 21, 22, 23, 24, 25, 26, 27, 28, 29, 30, 31, 32, 33, 34, 35], "kicked_atoms": [105, 112], "direction_of_the_kick": [0, 0, 1], "moves_of_over_0.2_Å_by_the_end_of_the_trial_at_15.82_eV": {"O 50": [0.14, 0.14, -0.13], "Hf 53": [0.13, -0.09, -0.14], "O 56": [-0.16, 0.24, 0.04], "O 57": [0.44, 0.09, 0.23], "O 59": [0.15, 0.2, -0.17], "O 61": [0.46, -0.07, 0.43], "O 62": [0.26, -0.05, -0.02], "O 63": [0.19, -0.21, 0.08], "Hf 64": [0.03, -0.34, -0.15], "Hf 65": [0.17, 0.46, 0.34], "Hf 67": [-0.24, 0.05, 0.01], "O 68": [-0.21, -0.26, 0.39], "O 69": [-0.03, 0.43, 0.03], "O 70": [0.34, 0.74, 0.22], "H 71": [-0.11, 0.6, 0.0], "Br 72": [-0.83, -1.18, -0.27], "Br 73": [-1.66, 0.74, -1.07], "Br 74": [0.27, -0.29, 0.21], "O 86": [0.06, -0.13, -0.15], "Hf 92": [-0.02, 0.1, -0.21], "Hf 94": [0.43, -0.05, 0.34], "O 99": [-0.1, 0.12, -0.18], "O 100": [0.22, -0.13, 0.2], "O 102": [0.57, 0.19, 0.2], "Hf 103": [0.02, 0.29, -0.06], "Hf 104": [0.15, -0.05, -0.15], "Hf 105": [-0.77, -1.24, 7.02], "Hf 106": [0.54, -0.05, 0.18], "O 107": [-3.67, 0.14, 8.02], "O 108": [0.72, 0.14, 0.11], "O 109": [0.43, 0.19, 0.12], "H 110": [0.79, 0.57, 0.07], "Br 111": [0.43, 0.31, 0.08], "Br 112": [2.52, 1.46, 4.46], "Br 113": [-0.35, -4.45, 3.17]}}, "run_times": ["r²SCAN relaxation in VASP (114 atoms): 646 s on 32 vCPUs (AMD EPYC).", "single point in VASP (r²SCAN), 8 runs (110 to 114 atoms): 92 to 1,715 s each on 32 vCPUs (AMD EPYC, Intel Xeon).", "single points of a free atom or molecule in VASP, in several spin states (r²SCAN), 5 runs (2 to 4 atoms): 122 to 483 s each on 16 vCPUs (AMD EPYC, Intel Xeon).", "a leg of a r²SCAN trajectory in VASP, 18 runs (114 atoms): 1,746 to 5,087 s each on 32 vCPUs (AMD EPYC, Intel Xeon).", "single points in VASP (r²SCAN, r²SCAN+rVV10, PBEsol, RPBE), 2 runs (112 to 114 atoms): 141 to 1,135 s each on 32 vCPUs (AMD EPYC).", "single points of a free atom or molecule in VASP, in several spin states (r²SCAN, r²SCAN+rVV10, PBEsol, RPBE) (2 atoms): 197 s on 16 vCPUs (AMD EPYC).", "r²SCAN single point in VASP, with Bader's charges by critic2 (114 atoms): 134 s on 32 vCPUs (AMD EPYC).", "single points in VASP (r²SCAN, HSE06), 2 runs (112 to 114 atoms): 827 to 1,371 s each on 32 vCPUs (AMD EPYC).", "single points of a free atom or molecule in VASP, in several spin states (r²SCAN, HSE06) (2 atoms): 286 s on 16 vCPUs (AMD EPYC)."]}